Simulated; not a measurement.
{"formula": "Sc5MgRu6", "space_group": "Immm", "property": "Mössbauer parameters", "of": {"nucleus": "99Ru"}, "method": {"name": "r²SCAN", "program": "dft", "known_error": "In our tests its isomer shifts missed 11 measured ones by 0.06 mm/s on average, of a range of 1.9."}, "notes": ["The parameters are for atoms at rest. Velocities are for the γ ray of 89.4 keV. The coupling is eQVzz, for the excited level's tabulated quadrupole moment Q of +231 mb (Stone, IAEA, INDC(NDS)-0833, 2021). A site's number counts its element's sites in the structure's order.", "The isomer shift is against Ru metal, from the density at the nucleus by a straight line that is fitted to the measured shifts of 11 sites. Four of those are complex ions, which we calculated in salts of our own choice. We haven't compared this nucleus's calculated couplings with measured ones."], "values": {"sites": {"Ru1": {"isomer_shift_mm_per_s": -0.19, "quadrupole_coupling_mm_per_s": -0.17, "Vzz_1e21_V_per_m2": -2.25, "asymmetry": 0.58, "Vzz_axis": "along a"}, "Ru2": {"isomer_shift_mm_per_s": -0.16, "quadrupole_coupling_mm_per_s": -0.22, "Vzz_1e21_V_per_m2": -2.81, "asymmetry": 0.2, "Vzz_axis": "along its bonds to Mg and Sc"}}, "mean_isomer_shift_mm_per_s": -0.17}, "structure": {"cell": {"a": 4.492, "b": 6.36, "c": 13.492}, "sites": [["Sc", "2a", 0, 0, 0], ["Sc", "4i", 0, 0, 0.3384], ["Sc", "4j", 0.5, 0, 0.1684], ["Mg", "2d", 0.5, 0, 0.5], ["Ru", "4h", 0, 0.2551, 0.5], ["Ru", "8l", 0, 0.2491, 0.1667]], "relaxed_in": "r²SCAN", "starting_structure": "a calculated one from the Alexandria database"}, "ground_state": {"method": "r²SCAN", "program": "dft", "energy_above_hull_meV_per_atom": 60, "magnetic_order": "none"}, "notes_on_the_results": {"notes": ["By Löwdin's projections, Ru1's d orbitals hold 7.69 electrons, and dxy + dx²−y² − (dxz + dyz)/2 − dz² is −0.02, with z along the axis of Vzz; Ru2's d orbitals hold 7.65 electrons, and dxy + dx²−y² − (dxz + dyz)/2 − dz² is −0.01, with z along the axis of Vzz. These counts move charge from anions to cations, so they compare only between sites with like neighbours, and to about 0.03 electron. A positive imbalance makes Vzz more positive, but uneven p orbitals, which aren't counted, often outweigh it."]}, "run_times": {"this_property": ["r²SCAN single point with electric field gradients, 2 runs (12 atoms): 8 s (480 k-points) and 15 s (960 k-points) on 16 vCPUs (AMD EPYC).", "r²SCAN single point (12 atoms, 480 k-points): 12 s on 16 vCPUs (AMD EPYC).", "Together these used 9.3 vCPU-minutes."]}}